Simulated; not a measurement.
{"formula": "RhPdGaAl", "space_group": "P4mm", "property": "plasma frequency and Fermi velocity", "method": {"name": "r²SCAN", "program": "The DFT code and BoltzTraP2 26.3.1", "known_error": "In our tests on 28 metals, its plasma frequencies missed the measured ones by 13% in the median and were mostly too high, most of all in the magnets Fe and FeSn, at 1.7 and 2.6 times the measured."}, "notes": ["BoltzTraP2 interpolated the bands from 798 irreducible k-points. The sums over the Fermi surface are at 300 K, without spin–orbit coupling. The plasma frequency is Drude's, unscreened. All electrons are taken to have one mean free path λ, which isn't calculated. Correlations that make electrons heavier are left out."], "values": {"plasma_frequency_eV": 6.0, "rms_fermi_velocity_1e5_m_per_s": 7.63, "resistivity_times_mean_free_path_1e-16_ohm_m2": 11.8, "lowest_plasma_frequency_eV": 5.24, "highest_plasma_frequency_eV": 7.28, "resistivity_times_mean_free_path_along_best_axis_1e-16_ohm_m2": 9.24, "resistivity_times_mean_free_path_along_worst_axis_1e-16_ohm_m2": 13.7}, "structure": {"cell": {"a": 2.917, "c": 6.527}, "sites": [["Rh", "1a", 0, 0, 0], ["Pd", "1a", 0, 0, 0.4894], ["Ga", "1b", 0.5, 0.5, 0.7545], ["Al", "1b", 0.5, 0.5, 0.2354]], "relaxed_in": "r²SCAN", "starting_structure": "a calculated one from the Alexandria database"}, "ground_state": {"method": "r²SCAN", "program": "dft", "energy_above_hull_meV_per_atom": 95, "magnetic_order": "none"}, "notes_on_the_results": {"notes": ["The plasma frequency is 5.24 eV in the ab plane and 7.28 along c, with a root mean square of 6.00. On their own k-mesh, these sums have 0.33 states per eV and atom at the Fermi level.", "The resistivity times λ is 13.7 × 10⁻¹⁶ Ω m² in the ab plane and 9.24 along c, with a harmonic mean of 11.8."]}, "run_times": {"this_property": ["r²SCAN single point with band energies, 5 runs (4 atoms, 768 k-points): from 14 s (bands at 798 k-points) to 29 s (bands at 320 k-points) on 4 vCPUs, summing to 96 s.", "BoltzTraP2, band interpolation and Boltzmann transport, 3 runs (4 atoms, 5 bands): from 8 s (126 irreducible k-points) to 11 s (798 irreducible k-points) on 4 vCPUs (AMD EPYC), summing to 27 s.", "Together these used 8.2 vCPU-minutes."]}}